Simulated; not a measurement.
{"material": "amorphous SiO₂/largely crystalline HfO₂ with an oxide layer of 50% Ba and 50% La", "family": "dipole layers between amorphous silica and largely crystalline hafnia", "design": {"dopant": "Ba", "codopant": "La", "share": 50}, "added_cations_1e14_per_cm2": {"Ba": 3.63, "La": 3.63}, "method": "Learned potentials made this structure. NEP89 quenched the two films, and PET-MAD relaxed them, and then, with every mass set to 25 u, melted the middle of the stack at 5000 K, held it at 3200 K for 4.5 ps, cooled it to 1400 K in 9 ps and then to 100 K, and relaxed it. r²SCAN at 500 eV (PAW, Γ point, dipole correction) then relaxed it for up to 12 steps, towards 0.12 eV/Å. Atoms tagged 0 stayed where the potentials put them, and those tagged 2 moved as one body. The undoped stacks' and crystalline oxides' values were calculated beforehand in the DFT code, with the same PAW files. A threshold shift is the vacuum step of a blank, which is the same stack with a layer of HfO₂, less this stack's.", "check_against_measurements": "This method missed its check: for six elements, differences between mean shifts were 0.32 V off, where 0.25 was allowed and predicting no change gives 0.44. That supports a large change's direction, and not its size. The other quantities are unchecked. No measured shift was compared for Ba.", "limits": "There is no silicon channel, gate metal or fixed charge, and the layer was put at the interface by hand. The potentials have no explicit long-range electrostatics. PET-MAD's energies favour large dipoles more than r²SCAN's do, so it probably exaggerates differences between layers. The slab's free faces can set its gap. The melt's height is fixed by an assumed volume for each oxide, which the added thickness mostly repeats.", "note": "This is one small glass. Its step scatters from glass to glass by 0.6 to 1.2 V, depending on the layer, so only the mean of many is a prediction. A state's shares are as the DFT code divides it among the atoms, and another division would give other shares.", "zero_of_the_shifts": "The blank only adds HfO₂ to HfO₂, which should shift nothing, yet its vacuum step lies 0.26 ± 0.05 V from that of the stack with no layer, for an unknown cause. So the zero of these shifts is unsure by about that much, and those from the blank were mostly more negative than the measured ones.", "threshold_shift_of_all_cells_V": {"mean": -1.017, "standard_error": 0.071, "cells": 128, "mean_from_the_stack_with_no_layer": -0.752}, "r2SCAN": {"vacuum_step_hafnia_less_silica_eV": -0.1, "slab_gap_eV": 3.941, "highest_filled_state_shares": {"O": 0.95, "Si": 0.0, "Hf": 0.05, "Ba": 0.0, "La": 0.0}, "lowest_empty_state_shares": {"O": 0.65, "Si": 0.23, "Hf": 0.0, "Ba": 0.01, "La": 0.11}, "threshold_shift_V": -1.903, "largest_force_left_eV_per_angstrom": 0.33, "dopants": {"Ba": {"effective_coordination_number": 6.86, "oxygen_bond_angstrom": 2.757, "share_of_its_oxygens_on_Si": 0.65, "share_of_its_oxygens_on_Hf": 0.5}, "La": {"effective_coordination_number": 5.47, "oxygen_bond_angstrom": 2.448, "share_of_its_oxygens_on_Si": 0.67, "share_of_its_oxygens_on_Hf": 0.39}}, "Si_O_Si_bridges": 39, "oxygens_on_one_Si": 18, "O_O_bonds": 0}, "structure_from_the_learned_potentials": {"cell_angstrom": [10.5, 10.5, 30.0], "elements": "O O Si O Si Si Si O O O O Si O O O O O O O Si O Si O Si O Si Si O O Si O Si O O O O O Si O O Si O Si Si O O Si O O O O Si Si O O O Si O Si O O O O O O O O Si O Si Si O Hf O O Hf O Hf O O Hf O Hf O O O O O Hf Hf O O Hf O O O O Hf O O Hf O O O O O O O Hf Hf O O O O Hf O Hf O Hf Hf O O Hf Hf Hf O O Hf O O Hf O Hf O O O O Hf O Hf O O O O O O Ba O O O La O Ba La O O Ba La Ba La O O", "tags": "011100011011011010010101011011011011110001000101111110110001100010011101221111111222212112211211212112111122122121222221122211212222211122112121111111111111111111", "positions_angstrom": [[1.367, 3.552, 9.074], [10.348, 3.51, 11.352], [6.92, 4.816, 9.564], [4.055, 0.676, 11.604], [2.68, 0.043, 7.279], [1.785, 3.06, 7.578], [7.221, 2.867, 5.962], [5.261, 2.774, 12.645], [9.093, 10.27, 10.92], [1.906, 1.447, 7.511], [7.96, 7.905, 10.881], [4.812, 9.767, 11.686], [5.672, 4.278, 8.666], [3.666, 2.361, 16.689], [4.717, 9.123, 13.168], [3.459, 10.0, 8.625], [0.6, 8.405, 17.013], [0.466, 3.497, 6.652], [2.461, 7.602, 8.604], [9.843, 7.377, 17.301], [6.526, 1.433, 5.561], [0.638, 9.31, 15.595], [8.234, 2.994, 7.315], [7.724, 9.49, 10.563], [9.153, 5.465, 6.585], [5.372, 7.778, 13.887], [3.283, 1.095, 17.54], [6.089, 9.77, 6.795], [6.398, 9.947, 11.392], [6.636, 2.798, 13.667], [8.081, 5.749, 8.903], [0.239, 10.202, 10.678], [0.674, 1.268, 10.376], [5.876, 3.805, 6.175], [6.324, 5.79, 10.752], [6.676, 7.168, 13.042], [8.607, 5.535, 11.994], [1.152, 2.812, 10.511], [10.291, 7.312, 7.898], [7.688, 7.738, 7.373], [4.943, 3.433, 7.486], [3.359, 1.424, 19.197], [8.811, 6.591, 7.706], [9.366, 3.856, 6.432], [3.839, 0.305, 6.131], [3.981, 8.647, 10.77], [5.399, 0.698, 6.528], [2.594, 2.864, 11.316], [1.862, 6.346, 15.143], [9.887, 6.191, 16.144], [10.283, 0.194, 15.593], [0.786, 5.37, 15.856], [8.738, 3.93, 11.6], [5.242, 8.067, 8.585], [7.799, 3.649, 10.297], [1.367, 4.992, 17.346], [3.756, 8.474, 9.156], [8.5, 3.417, 5.043], [6.584, 8.789, 7.963], [2.958, 2.059, 13.71], [1.012, 9.717, 11.978], [1.533, 9.385, 6.982], [3.312, 3.668, 7.276], [7.314, 9.8, 9.012], [8.158, 4.542, 17.504], [0.505, 9.265, 9.375], [5.182, 1.82, 7.718], [7.389, 6.607, 11.69], [8.081, 3.038, 12.798], [3.751, 2.103, 12.346], [1.046, 8.33, 8.161], [0.592, 3.993, 15.034], [8.384, 9.594, 23.423], [4.886, 0.529, 24.95], [9.997, 6.692, 18.791], [1.294, 0.082, 19.581], [1.379, 9.298, 21.28], [4.886, 5.436, 19.289], [8.364, 9.297, 21.261], [4.473, 10.431, 17.486], [10.147, 2.694, 20.857], [10.132, 5.462, 23.141], [1.38, 4.343, 23.427], [3.134, 0.206, 23.138], [3.133, 5.453, 23.132], [1.454, 1.553, 20.971], [10.134, 0.211, 23.13], [6.45, 4.001, 19.351], [1.458, 5.266, 19.385], [6.634, 6.929, 24.523], [1.382, 0.528, 24.951], [8.466, 6.751, 20.918], [4.933, 0.026, 19.708], [1.38, 2.97, 24.901], [10.102, 9.372, 19.362], [5.968, 8.199, 15.338], [4.879, 2.971, 24.905], [8.286, 5.178, 19.45], [3.132, 2.927, 22.945], [8.362, 1.559, 20.991], [6.554, 2.677, 20.889], [8.381, 5.782, 24.957], [1.29, 6.778, 20.805], [1.431, 4.081, 21.25], [10.183, 4.097, 19.383], [3.083, 9.284, 19.329], [10.133, 8.184, 22.944], [6.633, 8.183, 22.94], [6.696, 7.873, 20.763], [10.134, 6.932, 24.529], [4.884, 5.78, 24.946], [4.853, 9.263, 21.297], [10.134, 2.935, 22.943], [8.338, 4.056, 21.229], [3.134, 6.926, 24.52], [3.134, 8.179, 22.936], [10.135, 1.678, 24.525], [6.635, 0.21, 23.133], [6.634, 1.676, 24.528], [3.194, 2.782, 20.855], [3.182, 4.15, 19.324], [8.385, 0.528, 24.951], [1.383, 9.593, 23.422], [3.134, 1.676, 24.529], [10.085, 7.966, 20.808], [4.856, 4.076, 21.308], [8.383, 8.223, 24.896], [3.082, 7.899, 20.798], [4.883, 8.221, 24.894], [8.386, 2.97, 24.898], [4.883, 4.338, 23.426], [6.634, 5.458, 23.135], [8.384, 4.345, 23.428], [8.407, 8.028, 16.976], [6.906, 1.433, 14.511], [3.068, 6.707, 18.99], [1.386, 8.222, 24.895], [4.885, 9.592, 23.422], [4.836, 1.499, 21.186], [8.324, 0.147, 19.486], [1.386, 5.781, 24.952], [6.498, 1.304, 19.338], [6.628, 2.931, 22.947], [4.863, 6.802, 20.826], [6.608, 9.294, 19.341], [6.413, 4.039, 14.706], [10.233, 2.553, 17.104], [10.139, 1.34, 19.284], [6.737, 6.529, 19.114], [8.153, 0.588, 17.457], [1.966, 7.939, 13.344], [4.943, 5.78, 17.232], [3.618, 4.292, 15.037], [7.854, 9.936, 15.631], [10.482, 8.452, 14.388], [4.151, 6.77, 13.972], [6.289, 2.498, 17.06], [7.083, 6.012, 16.208], [0.507, 1.708, 13.594], [3.478, 8.068, 17.034], [1.758, 0.524, 17.558], [2.258, 9.293, 15.27]]}, "structure_after_r2SCAN": {"cell_angstrom": [10.5, 10.5, 30.0], "elements": "O O Si O Si Si Si O O O O Si O O O O O O O Si O Si O Si O Si Si O O Si O Si O O O O O Si O O Si O Si Si O O Si O O O O Si Si O O O Si O Si O O O O O O O O Si O Si Si O Hf O O Hf O Hf O O Hf O Hf O O O O O Hf Hf O O Hf O O O O Hf O O Hf O O O O O O O Hf Hf O O O O Hf O Hf O Hf Hf O O Hf Hf Hf O O Hf O O Hf O Hf O O O O Hf O Hf O O O O O O Ba O O O La O Ba La O O Ba La Ba La O O", "tags": "011100011011011010010101011011011011110001000101111110110001100010011101221111111222212112211211212112111122122121222221122211212222211122112121111111111111111111", "positions_angstrom": [[1.367, 3.552, 9.074], [10.264, 3.589, 11.319], [6.904, 4.828, 9.569], [3.917, 0.645, 11.357], [2.68, 0.043, 7.279], [1.785, 3.06, 7.578], [7.221, 2.867, 5.962], [5.268, 2.78, 12.131], [9.034, 10.255, 10.906], [1.906, 1.447, 7.511], [7.79, 7.94, 11.016], [4.736, 9.798, 11.622], [5.672, 4.278, 8.666], [2.472, 1.996, 16.114], [4.689, 9.209, 13.127], [3.459, 10.0, 8.625], [-0.197, 8.091, 16.634], [0.466, 3.497, 6.652], [2.461, 7.602, 8.604], [9.062, 7.039, 16.924], [6.526, 1.433, 5.561], [-0.223, 8.936, 15.19], [8.234, 2.994, 7.315], [7.641, 9.514, 10.588], [9.153, 5.465, 6.585], [4.77, 7.637, 13.628], [2.273, 0.796, 17.134], [6.089, 9.77, 6.795], [6.322, 10.056, 11.357], [6.368, 2.791, 13.409], [8.081, 5.749, 8.903], [0.164, 10.235, 10.65], [0.584, 1.288, 10.324], [5.876, 3.805, 6.175], [6.235, 5.799, 10.699], [6.257, 7.049, 13.03], [8.458, 5.578, 12.033], [1.038, 2.833, 10.525], [10.291, 7.312, 7.898], [7.688, 7.738, 7.373], [4.943, 3.433, 7.486], [2.466, 1.176, 18.738], [8.811, 6.591, 7.706], [9.366, 3.856, 6.432], [3.839, 0.305, 6.131], [3.988, 8.609, 10.749], [5.399, 0.698, 6.528], [2.479, 2.876, 11.328], [1.271, 6.165, 15.082], [9.188, 5.842, 15.782], [9.399, -0.211, 15.17], [0.137, 5.073, 15.563], [8.656, 3.96, 11.646], [5.242, 8.067, 8.585], [7.777, 3.674, 10.299], [0.473, 4.538, 17.051], [3.756, 8.474, 9.156], [8.5, 3.417, 5.043], [6.584, 8.789, 7.963], [3.282, 1.963, 13.584], [0.916, 9.704, 11.949], [1.533, 9.385, 6.982], [3.312, 3.668, 7.276], [7.314, 9.8, 9.012], [7.261, 4.137, 17.174], [0.505, 9.265, 9.375], [5.182, 1.82, 7.718], [7.185, 6.606, 11.747], [7.909, 3.103, 12.803], [3.774, 2.092, 12.103], [1.046, 8.33, 8.161], [0.132, 3.809, 14.579], [7.376, 9.16, 23.023], [3.878, 0.096, 24.55], [9.184, 6.362, 18.413], [0.235, -0.313, 19.126], [0.365, 8.911, 20.852], [3.893, 5.044, 18.931], [7.354, 8.887, 20.84], [3.483, 10.16, 17.061], [9.151, 2.279, 20.445], [9.123, 5.028, 22.742], [0.371, 3.909, 23.027], [2.126, -0.228, 22.739], [2.124, 5.019, 22.732], [0.46, 1.145, 20.499], [9.126, -0.223, 22.731], [5.46, 3.616, 18.958], [0.463, 4.906, 19.062], [5.625, 6.495, 24.124], [0.373, 0.094, 24.552], [7.504, 6.344, 20.509], [3.929, -0.334, 19.299], [0.371, 2.536, 24.501], [9.077, 8.999, 18.944], [4.982, 7.787, 15.232], [3.87, 2.538, 24.505], [7.288, 4.751, 19.12], [2.123, 2.494, 22.545], [7.366, 1.14, 20.574], [5.547, 2.266, 20.492], [7.372, 5.348, 24.558], [0.322, 6.393, 20.489], [0.43, 3.658, 20.862], [9.186, 3.742, 19.034], [2.092, 8.97, 18.924], [9.124, 7.751, 22.544], [5.624, 7.749, 22.541], [5.717, 7.495, 20.355], [9.125, 6.498, 24.13], [3.874, 5.346, 24.546], [3.851, 8.871, 20.882], [9.126, 2.501, 22.544], [7.32, 3.621, 20.851], [2.125, 6.493, 24.12], [2.124, 7.745, 22.536], [9.126, 1.244, 24.125], [5.626, -0.224, 22.734], [5.625, 1.242, 24.129], [2.2, 2.393, 20.461], [2.206, 3.812, 18.988], [7.376, 0.094, 24.551], [0.374, 9.159, 23.023], [2.125, 1.242, 24.129], [9.107, 7.576, 20.407], [3.874, 3.662, 20.912], [7.374, 7.79, 24.497], [2.096, 7.547, 20.397], [3.874, 7.787, 24.494], [7.376, 2.536, 24.499], [3.874, 3.904, 23.026], [5.625, 5.024, 22.735], [7.375, 3.911, 23.029], [7.656, 7.723, 16.558], [6.511, 1.403, 14.232], [2.084, 6.365, 18.62], [0.377, 7.788, 24.496], [3.876, 9.158, 23.023], [3.832, 1.083, 20.798], [7.312, -0.228, 19.045], [0.377, 5.347, 24.553], [5.496, 0.937, 18.912], [5.62, 2.497, 22.548], [3.892, 6.421, 20.425], [5.587, 8.911, 18.918], [5.862, 3.963, 14.419], [9.154, 2.346, 16.626], [9.112, 0.995, 18.811], [5.793, 6.151, 18.696], [7.144, 0.261, 17.018], [1.163, 7.554, 12.977], [3.987, 5.371, 16.883], [3.042, 4.259, 14.692], [7.051, 9.681, 15.154], [9.702, 8.011, 13.987], [3.461, 6.804, 13.268], [5.252, 2.12, 16.61], [6.248, 5.793, 16.039], [0.94, 1.205, 13.98], [2.603, 7.718, 16.68], [0.76, 0.206, 17.164], [1.389, 9.064, 14.849]]}, "run_times": ["melt and quench of 2 cells with the learned potential PET-MAD, 64 runs (162 atoms): 1,986 to 5,332 s each on 4 vCPUs (AMD EPYC, Intel Xeon).", "r²SCAN relaxation, 128 runs (162 atoms): 138 to 1,000 s each on 16 vCPUs (AMD EPYC, Intel Xeon).", "HSE06 single point, 4 runs (162 atoms): 457 to 751 s each on 16 vCPUs (AMD EPYC)."]}